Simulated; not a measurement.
{"formula": "Ba3GaAs3", "space_group": "Cmce", "property": "electric field gradients and quadrupole couplings", "method": {"name": "r²SCAN+rVV10", "program": "dft", "known_error": "In our tests on 74 crystals, 83 quadrupole couplings of various elements lay typically 10% from the measured ones, and within 25% four times in five, though small ones can be far off."}, "notes": ["The gradients are for atoms at rest. Vzz is the tensor's principal value of largest size. A coupling is the size of eQVzz/h, for the isotope's tabulated quadrupole moment Q (Stone, IAEA, INDC(NDS)-0833, 2021). A site's number counts its element's sites in the structure's order."], "caution": "Some of these results are doubtful; see the notes after them.", "values": {"sites": {"Ba1": {"Vzz_1e21_V_per_m2": 6.33, "asymmetry": 0.6, "isotope": "137Ba", "quadrupole_coupling_size_MHz": 36.1, "highest_NQR_line_MHz": 19.1}, "Ba2": {"Vzz_1e21_V_per_m2": 5.71, "asymmetry": 0.6, "isotope": "137Ba", "quadrupole_coupling_size_MHz": 32.6, "highest_NQR_line_MHz": 17.2}, "Ga": {"Vzz_1e21_V_per_m2": 1.7, "asymmetry": 0.84, "isotope": "69Ga", "quadrupole_coupling_size_MHz": 7.04, "highest_NQR_line_MHz": 3.91}, "As1": {"Vzz_1e21_V_per_m2": -14.0, "asymmetry": 0.57, "Vzz_axis": "at 90° to its shortest bond (to Ga)", "isotope": "75As", "quadrupole_coupling_size_MHz": 106, "highest_NQR_line_MHz": 55.5}, "As2": {"Vzz_1e21_V_per_m2": 16.3, "asymmetry": 0.23, "Vzz_axis": "towards a neighbouring Ga", "isotope": "75As", "quadrupole_coupling_size_MHz": 123, "highest_NQR_line_MHz": 61.8}}}, "structure": {"cell": {"a": 19.939, "b": 6.829, "c": 13.324}, "sites": [["Ba", "8f", 0, 0.1783, 0.1494], ["Ba", "16g", 0.1748, 0.1925, 0.8708], ["Ga", "8d", 0.4153, 0, 0], ["As", "8f", 0, 0.2002, 0.4022], ["As", "16g", 0.1577, 0.1953, 0.6185]], "relaxed_in": "r²SCAN+rVV10", "starting_structure": "a calculated one from the Alexandria database"}, "ground_state": {"method": "r²SCAN+rVV10", "program": "dft", "energy_above_hull_meV_per_atom": 0, "magnetic_order": "none"}, "notes_on_the_results": {"notes": ["By Löwdin's projections, As1's p orbital along the axis of Vzz holds 1.45 electrons, and the two across it 1.21 each on average; As2's p orbital along the axis of Vzz holds 1.13 electrons, and the two across it 1.41 each on average. These counts move charge from anions to cations, so they compare only between sites with like neighbours, and to about 0.03 electron. In our tests such counts followed large changes of a gradient, but not always those of about 10%.", "Where the asymmetry is near 1, Vzz's sign and axis say little.", "The remaining notes are on the crystal's structure and ground state.", "At its size, the gap in r²SCAN+rVV10 is typically 20 to 40% too narrow, by our tests, and can be under half the real one."]}, "run_times": {"this_property": ["r²SCAN+rVV10 single point with electric field gradients (28 atoms, 48 k-points): 31 s on 16 vCPUs (Intel Xeon).", "r²SCAN+rVV10 single point (28 atoms, 48 k-points): 34 s on 16 vCPUs (AMD EPYC).", "Together these used 17 vCPU-minutes."]}}